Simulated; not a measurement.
{"material": "amorphous SiO₂/largely crystalline HfO₂ with an oxide layer of 75% In and 25% Ti", "family": "dipole layers between amorphous silica and largely crystalline hafnia", "design": {"dopant": "In", "codopant": "Ti", "share": 25}, "added_cations_1e14_per_cm2": {"In": 5.44, "Ti": 1.81}, "method": "Learned potentials made this structure. NEP89 quenched the two films, and PET-MAD relaxed them, and then, with every mass set to 25 u, melted the middle of the stack at 5000 K, held it at 3200 K for 4.5 ps, cooled it to 1400 K in 9 ps and then to 100 K, and relaxed it. r²SCAN at 500 eV (PAW, Γ point, dipole correction) then relaxed it for up to 12 steps, towards 0.12 eV/Å. Atoms tagged 0 stayed where the potentials put them, and those tagged 2 moved as one body. The undoped stacks' and crystalline oxides' values were calculated beforehand in the DFT code, with the same PAW files. A threshold shift is the vacuum step of a blank, which is the same stack with a layer of HfO₂, less this stack's.", "check_against_measurements": "This method missed its check: for six elements, differences between mean shifts were 0.32 V off, where 0.25 was allowed and predicting no change gives 0.44. That supports a large change's direction, and not its size. The other quantities are unchecked. No measured shift was compared for In. Measured with Ti alone, in other stacks: about +0.25 V for 1 nm of its oxide (Maeng et al., Applied Physics Letters 96, 082905, 2010).", "limits": "There is no silicon channel, gate metal or fixed charge, and the layer was put at the interface by hand. The potentials have no explicit long-range electrostatics. PET-MAD's energies favour large dipoles more than r²SCAN's do, so it probably exaggerates differences between layers. The slab's free faces can set its gap. The melt's height is fixed by an assumed volume for each oxide, which the added thickness mostly repeats.", "note": "This is one small glass. Its step scatters from glass to glass by 0.6 to 1.2 V, depending on the layer, so only the mean of many is a prediction. A state's shares are as the DFT code divides it among the atoms, and another division would give other shares.", "zero_of_the_shifts": "The blank only adds HfO₂ to HfO₂, which should shift nothing, yet its vacuum step lies 0.26 ± 0.05 V from that of the stack with no layer, for an unknown cause. So the zero of these shifts is unsure by about that much, and those from the blank were mostly more negative than the measured ones. This layer's mean shift is negative from the blank and positive from the stack with no layer, so the calculation doesn't show which way it moves a threshold.", "threshold_shift_of_all_cells_V": {"mean": -0.043, "standard_error": 0.065, "cells": 127, "mean_from_the_stack_with_no_layer": 0.22}, "r2SCAN": {"vacuum_step_hafnia_less_silica_eV": -1.245, "slab_gap_eV": 3.154, "highest_filled_state_shares": {"O": 0.95, "Si": 0.0, "Hf": 0.05, "Ti": 0.0, "In": 0.0}, "lowest_empty_state_shares": {"O": 0.43, "Si": 0.02, "Hf": 0.07, "Ti": 0.24, "In": 0.24}, "threshold_shift_V": -0.43, "largest_force_left_eV_per_angstrom": 0.095, "dopants": {"In": {"effective_coordination_number": 5.25, "oxygen_bond_angstrom": 2.154, "share_of_its_oxygens_on_Si": 0.35, "share_of_its_oxygens_on_Hf": 0.57}, "Ti": {"effective_coordination_number": 3.94, "oxygen_bond_angstrom": 1.856, "share_of_its_oxygens_on_Si": 0.33, "share_of_its_oxygens_on_Hf": 0.33}}, "Si_O_Si_bridges": 42, "oxygens_on_one_Si": 12, "O_O_bonds": 0}, "structure_from_the_learned_potentials": {"cell_angstrom": [10.5, 10.5, 29.0], "elements": "O O O Si O O O Si Si Si O O O O Si O O O O O O O O O O Si Si O O O Si Si O Si O O Si O O O Si Si Si O Si O O Si O O O O O O O O Si O Si O O Si Si O Si O Si Si O Si O O O Hf O O Hf O O Hf O O O Hf O O Hf Hf Hf O O Hf Hf O O O Hf Hf O O O O O O O Hf O Hf Hf Hf O O O O O O O Hf O O Hf O O Hf O Hf O O O Hf Hf O Hf O O O O O O O O Hf Hf O Ti O O In O In In O O In Ti O O O O O O O In O In", "tags": "100111011010110110000010100110101110001000001010011100100010110000110111221221111112122221112211212222122111121212221111221121111111212112222121111111111111111111111", "positions_angstrom": [[4.56, 9.856, 11.001], [8.244, 7.063, 5.16], [1.873, 1.411, 6.98], [3.318, 4.304, 12.094], [2.141, 3.682, 12.924], [2.53, 6.362, 10.096], [1.326, 9.439, 7.249], [7.22, 6.51, 10.793], [9.692, 2.508, 9.664], [7.905, 9.722, 8.456], [4.808, 3.705, 12.675], [9.821, 8.393, 6.439], [6.116, 7.681, 10.961], [0.358, 2.26, 10.862], [4.308, 3.884, 6.369], [2.228, 0.544, 11.8], [5.749, 3.271, 10.224], [9.495, 9.501, 8.786], [7.973, 9.884, 5.245], [5.726, 4.216, 5.646], [7.394, 2.097, 5.513], [3.8, 10.243, 7.474], [10.054, 0.104, 12.265], [7.485, 3.846, 7.562], [7.394, 5.948, 9.286], [7.238, 3.66, 5.949], [0.405, 1.994, 6.729], [8.443, 1.649, 10.168], [6.672, 5.301, 11.732], [1.698, 5.361, 7.716], [4.993, 7.509, 16.115], [2.68, 9.256, 8.097], [3.325, 3.899, 10.518], [2.949, 9.774, 11.105], [7.365, 2.972, 12.545], [7.784, 0.582, 7.575], [1.443, 4.853, 6.185], [3.001, 4.612, 5.675], [3.342, 5.908, 12.389], [8.394, 4.509, 5.171], [8.338, 4.94, 8.42], [3.43, 1.327, 7.369], [1.965, 6.646, 8.655], [0.536, 7.417, 8.712], [6.089, 9.306, 11.053], [4.382, 4.26, 7.973], [9.281, 4.113, 9.493], [0.031, 8.687, 7.841], [7.431, 8.528, 7.417], [2.34, 9.677, 9.617], [5.126, 3.592, 16.939], [5.181, 0.986, 14.394], [0.649, 3.451, 6.092], [0.347, 5.81, 5.382], [6.96, 9.789, 9.76], [4.195, 2.248, 6.282], [9.213, 5.822, 5.697], [9.158, 5.789, 7.324], [6.223, 3.752, 11.711], [9.852, 1.128, 5.849], [2.561, 8.407, 11.905], [0.77, 1.231, 12.092], [8.248, 0.815, 6.021], [3.086, 7.684, 8.036], [8.273, 8.459, 6.002], [10.147, 2.132, 8.124], [2.285, 6.853, 11.602], [4.33, 3.35, 9.357], [3.798, 1.894, 8.841], [9.761, 6.693, 12.429], [2.896, 3.0, 15.615], [5.46, 8.775, 15.226], [9.136, 1.064, 21.564], [5.213, 9.901, 22.264], [6.796, 3.519, 15.111], [3.939, 2.758, 23.462], [5.412, 6.221, 21.952], [8.264, 1.46, 18.879], [9.524, 7.946, 21.113], [0.081, 1.684, 18.337], [0.506, 5.592, 15.858], [5.188, 6.658, 19.726], [0.754, 1.65, 13.702], [2.832, 7.784, 23.208], [10.421, 5.232, 19.36], [1.044, 4.434, 21.769], [5.306, 2.688, 21.922], [7.766, 1.021, 23.1], [0.375, 6.43, 21.752], [1.351, 9.194, 15.096], [9.112, 8.781, 15.896], [6.408, 0.565, 18.8], [2.592, 4.437, 23.071], [3.393, 9.739, 23.657], [8.814, 3.792, 21.224], [7.286, 6.803, 20.982], [10.474, 2.632, 22.029], [3.377, 0.471, 19.536], [6.012, 8.17, 22.753], [6.861, 6.009, 23.449], [3.798, 4.341, 21.426], [6.327, 4.407, 21.545], [1.953, 0.86, 17.84], [8.726, 9.542, 23.062], [1.138, 8.379, 22.299], [9.801, 5.222, 17.506], [6.039, 2.509, 19.683], [3.343, 2.989, 17.645], [7.798, 3.365, 19.526], [7.987, 7.643, 22.623], [0.646, 8.099, 17.437], [9.135, 2.691, 23.581], [3.65, 7.819, 17.004], [1.461, 2.767, 23.634], [1.563, 6.193, 23.513], [1.116, 0.775, 22.093], [8.918, 7.063, 18.061], [7.111, 7.177, 19.048], [9.866, 0.59, 16.711], [1.164, 3.416, 17.723], [10.224, 9.871, 21.5], [3.866, 7.811, 21.55], [10.366, 10.225, 19.408], [1.728, 4.304, 19.715], [6.15, 0.078, 23.839], [6.389, 5.095, 16.571], [5.156, 9.986, 20.004], [7.303, 5.064, 18.47], [4.506, 1.079, 18.019], [3.363, 7.101, 19.224], [9.409, 9.1, 17.901], [6.16, 7.134, 17.221], [7.898, 4.335, 22.947], [8.263, 5.442, 15.748], [6.429, 0.96, 21.535], [1.959, 6.346, 20.385], [9.033, 3.323, 17.652], [6.66, 2.774, 23.43], [9.291, 6.067, 22.959], [3.816, 0.962, 21.586], [4.017, 6.049, 23.471], [0.132, 7.592, 15.441], [2.692, 1.158, 23.232], [6.756, 0.474, 16.658], [6.378, 10.346, 14.865], [5.032, 6.054, 15.38], [3.123, 5.055, 18.414], [1.135, 3.551, 14.701], [0.754, 6.459, 11.887], [10.16, 10.413, 14.501], [4.771, 2.951, 14.761], [7.532, 9.188, 18.823], [2.952, 2.546, 19.592], [2.223, 9.428, 17.04], [8.345, 4.286, 14.241], [0.387, 2.584, 20.065], [9.55, 3.188, 14.939], [2.748, 9.081, 19.139], [6.765, 9.928, 12.399], [9.887, 7.788, 13.59], [8.658, 7.062, 11.308], [8.132, 0.667, 14.343], [8.235, 1.903, 16.185], [9.296, 5.27, 13.078], [8.115, 0.976, 12.065]]}, "structure_after_r2SCAN": {"cell_angstrom": [10.5, 10.5, 29.0], "elements": "O O O Si O O O Si Si Si O O O O Si O O O O O O O O O O Si Si O O O Si Si O Si O O Si O O O Si Si Si O Si O O Si O O O O O O O O Si O Si O O Si Si O Si O Si Si O Si O O O Hf O O Hf O O Hf O O O Hf O O Hf Hf Hf O O Hf Hf O O O Hf Hf O O O O O O O Hf O Hf Hf Hf O O O O O O O Hf O O Hf O O Hf O Hf O O O Hf Hf O Hf O O O O O O O O Hf Hf O Ti O O In O In In O O In Ti O O O O O O O In O In", "tags": "100111011010110110000010100110101110001000001010011100100010110000110111221221111112122221112211212222122111121212221111221121111111212112222121111111111111111111111", "positions_angstrom": [[4.55, 9.861, 10.947], [8.244, 7.063, 5.16], [1.873, 1.411, 6.98], [3.246, 4.265, 12.071], [2.071, 3.629, 12.886], [2.606, 6.362, 10.064], [1.326, 9.439, 7.249], [7.129, 6.473, 10.695], [9.684, 2.523, 9.645], [7.905, 9.722, 8.456], [4.76, 3.664, 12.588], [9.821, 8.393, 6.439], [6.014, 7.634, 10.834], [0.346, 2.262, 10.826], [4.308, 3.884, 6.369], [2.241, 0.546, 11.748], [5.723, 3.266, 10.151], [9.495, 9.501, 8.786], [7.973, 9.884, 5.245], [5.726, 4.216, 5.646], [7.394, 2.097, 5.513], [3.8, 10.243, 7.474], [10.057, 0.031, 12.066], [7.485, 3.846, 7.562], [7.288, 5.895, 9.202], [7.238, 3.66, 5.949], [0.405, 1.994, 6.729], [8.419, 1.656, 10.094], [6.604, 5.292, 11.683], [1.698, 5.361, 7.716], [4.881, 7.326, 15.762], [2.68, 9.256, 8.097], [3.277, 3.893, 10.486], [2.941, 9.758, 11.085], [7.331, 2.94, 12.398], [7.784, 0.582, 7.575], [1.443, 4.853, 6.185], [3.001, 4.612, 5.675], [3.254, 5.865, 12.396], [8.394, 4.509, 5.171], [8.338, 4.94, 8.42], [3.43, 1.327, 7.369], [1.965, 6.646, 8.655], [0.536, 7.417, 8.712], [6.041, 9.244, 10.988], [4.382, 4.26, 7.973], [9.279, 4.134, 9.495], [0.031, 8.687, 7.841], [7.431, 8.528, 7.417], [2.315, 9.663, 9.608], [5.078, 3.448, 16.674], [5.131, 0.785, 14.037], [0.649, 3.451, 6.092], [0.347, 5.81, 5.382], [6.962, 9.786, 9.758], [4.195, 2.248, 6.282], [9.213, 5.822, 5.697], [9.158, 5.789, 7.324], [6.162, 3.74, 11.633], [9.852, 1.128, 5.849], [2.584, 8.384, 11.881], [0.755, 1.182, 12.01], [8.248, 0.815, 6.021], [3.086, 7.684, 8.036], [8.273, 8.459, 6.002], [10.147, 2.132, 8.124], [2.273, 6.839, 11.556], [4.294, 3.355, 9.339], [3.798, 1.894, 8.841], [9.708, 6.631, 12.215], [2.896, 2.678, 15.379], [5.35, 8.596, 14.882], [8.994, 0.889, 21.209], [5.071, 9.726, 21.909], [6.778, 3.322, 14.909], [3.797, 2.583, 23.107], [5.27, 6.046, 21.597], [8.11, 1.288, 18.528], [9.382, 7.781, 20.739], [0.021, 1.509, 17.994], [0.381, 5.453, 15.634], [5.063, 6.47, 19.383], [0.714, 1.519, 13.622], [2.69, 7.609, 22.853], [10.301, 5.075, 19.023], [0.902, 4.259, 21.414], [5.164, 2.513, 21.567], [7.624, 0.846, 22.745], [0.232, 6.255, 21.397], [1.262, 8.986, 14.793], [8.982, 8.655, 15.609], [6.275, 0.382, 18.459], [2.45, 4.262, 22.716], [3.251, 9.564, 23.302], [8.672, 3.617, 20.874], [7.155, 6.618, 20.634], [10.332, 2.457, 21.674], [3.238, 0.278, 19.204], [5.869, 7.994, 22.398], [6.719, 5.834, 23.094], [3.656, 4.166, 21.071], [6.184, 4.232, 21.19], [1.841, 0.636, 17.533], [8.584, 9.367, 22.707], [0.996, 8.204, 21.944], [9.594, 5.099, 17.215], [5.898, 2.352, 19.332], [3.31, 2.821, 17.372], [7.668, 3.188, 19.183], [7.845, 7.468, 22.268], [0.515, 7.982, 17.147], [8.993, 2.516, 23.226], [3.527, 7.606, 16.64], [1.319, 2.592, 23.279], [1.42, 6.018, 23.158], [0.974, 0.6, 21.738], [8.784, 6.941, 17.734], [6.98, 7.029, 18.718], [9.747, 0.441, 16.411], [1.103, 3.202, 17.318], [10.081, 9.696, 21.145], [3.724, 7.636, 21.195], [10.251, 10.086, 19.088], [1.599, 4.134, 19.373], [6.008, -0.097, 23.484], [6.302, 4.954, 16.242], [5.018, 9.805, 19.661], [7.254, 4.924, 18.12], [4.384, 0.911, 17.696], [3.238, 6.916, 18.896], [9.281, 8.972, 17.6], [6.029, 6.986, 16.896], [7.756, 4.16, 22.592], [8.147, 5.342, 15.407], [6.287, 0.785, 21.18], [1.834, 6.168, 20.051], [8.933, 3.164, 17.355], [6.518, 2.599, 23.075], [9.149, 5.892, 22.604], [3.674, 0.787, 21.231], [3.875, 5.874, 23.116], [-0.002, 7.435, 15.192], [2.549, 0.982, 22.877], [6.646, 0.283, 16.317], [6.322, 10.137, 14.51], [4.956, 5.876, 15.027], [3.013, 4.868, 18.092], [1.085, 3.388, 14.696], [0.714, 6.478, 11.683], [10.093, 10.255, 14.277], [4.764, 2.707, 14.558], [7.397, 9.032, 18.514], [2.787, 2.347, 19.277], [2.146, 9.237, 16.697], [8.297, 4.15, 13.931], [0.227, 2.458, 19.7], [9.468, 3.071, 14.661], [2.648, 8.881, 18.786], [6.761, 9.779, 12.34], [9.767, 7.745, 13.354], [8.586, 7.026, 11.122], [8.085, 0.56, 14.096], [8.109, 1.768, 15.911], [9.298, 5.187, 12.834], [8.097, 0.888, 11.929]]}, "run_times": ["melt and quench of 2 cells with the learned potential PET-MAD, 64 runs (165 atoms): 2,012 to 5,506 s each on 4 vCPUs (AMD EPYC, Intel Xeon).", "r²SCAN relaxation, 127 runs (165 atoms): 102 to 1,129 s each on 16 vCPUs (AMD EPYC, Intel Xeon).", "HSE06 single point, 4 runs (165 atoms): 474 to 1,427 s each on 16 vCPUs (AMD EPYC, Intel Xeon)."]}